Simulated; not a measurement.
{"formula": "Sr2HgO2Br2", "space_group": "C2/m", "property": "relaxed structure and formation energy", "method": {"name": "r²SCAN", "program": "dft", "known_error": "On oxides and halides in our tests, it missed measured formation enthalpies by 0.07 eV per atom and volumes by 1% on average. Its competing phases and elements may have used any of our builds. Put on one zero, their energies agreed within 0.13 meV per atom in nine of ten, but about one magnetic run in fifty ended in another state."}, "notes": ["A learned potential took the relaxation's first steps, and DFT finished it. No distortion of lower symmetry was looked for, except any that an order of spins or orbitals brings, so the crystal may be unstable against one.", "The values with spin–orbit coupling rest on a further run, with no atom moved. All the others leave it out.", "The hull is built from a list of measured and predicted phases of these elements, in the same method. Most of those were relaxed by a learned potential and then loosely by DFT, which in a few left the potential's cell as it was.", "Our list of phases has no other structure of this formula, so none was compared.", "The gap in r²SCAN is typically 20 to 30% too narrow, by our tests."], "values": {"formation_energy_eV_per_atom": -2.161, "energy_above_hull_meV_per_atom": 0, "cohesive_energy_eV_per_atom": 3.93, "band_gap_eV": 3.83, "gap_is_direct": false, "least_direct_gap_eV": 4.13, "density_g_per_cm3": 5.71, "volume_Å3_per_atom": 23.58, "magnetic_order": "none", "formation_energy_with_spin_orbit_eV_per_atom": -2.164, "band_gap_with_spin_orbit_eV": 3.77, "least_direct_gap_with_spin_orbit_eV": 4.08, "dimensions_of_bonding": 3, "is_polar": false, "nearest_neighbours_Å": {"Hg–O": 2.0, "Sr–O": 2.43, "Hg–Br": 3.32}, "neighbours": {"Sr": "3 O (2 at 2.43 and 1 at 2.48 Å) and 5 Br (2 at 3.37, 2 at 3.46 and 1 at 3.47 Å)", "Hg": "2 O at 2.00 Å (180° apart) and 4 Br at 3.32 Å", "O": "1 Hg at 2.00 Å and 3 Sr (2 at 2.43 and 1 at 2.48 Å)", "Br": "2 Hg at 3.32 Å and 5 Sr (2 at 3.37, 2 at 3.46 and 1 at 3.47 Å)"}, "shortest_distances_of_other_pairs_Å": {"Sr–Hg": 3.69, "Sr–Sr": 3.85}, "lowest_mixture_of_other_formulas": [{"formula": "Sr4OBr6", "space_group": "P6_3mc", "share_of_atoms": 0.449, "formation_energy_eV_per_atom": -2.58, "structure_is_from": "the Materials Project"}, {"formula": "SrHgO2", "space_group": "R-3m", "share_of_atoms": 0.408, "formation_energy_eV_per_atom": -1.85, "structure_is_from": "the Materials Project"}, {"formula": "SrHg2O2Br2", "space_group": "P2_1/c", "share_of_atoms": 0.143, "formation_energy_eV_per_atom": -1.319, "structure_is_by_analogy": true}], "energy_above_that_mixture_meV_per_atom": -59}, "structure": {"cell": {"a": 11.963, "b": 4.047, "c": 8.116, "beta": 122.84}, "sites": [["Sr", "4i", 0.1918, 0, 0.7652], ["Hg", "2a", 0, 0, 0], ["O", "4i", 0.1872, 0, 0.0669], ["Br", "4i", 0.4196, 0, 0.6265]], "relaxed_in": "r²SCAN", "before_relaxation": {"source": "a calculated one from the Alexandria database", "space_group": "C2/m", "cell": {"a": 12.151, "b": 4.093, "c": 8.167, "beta": 122.61}, "sites": [["Sr", "4i", 0.1933, 0, 0.7661], ["Hg", "2a", 0, 0, 0], ["O", "4i", 0.1877, 0, 0.0672], ["Br", "4i", 0.4199, 0, 0.6257]]}}, "notes_on_the_results": {"notes": ["Through its 3 O and 5 Br, Sr shares faces with 3 Sr and 1 Hg, edges with 6 Sr and 3 Hg, and corners with 4 Sr and 4 Hg. Through its 2 O and 4 Br, Hg shares faces with 2 Sr, edges with 6 Sr and 2 Hg, and corners with 8 Sr.", "The formation energy is relative to fcc Sr (ferromagnetic in r²SCAN, unlike the real metal; the moments lower that metal by about 8 meV per Sr atom), solid Hg, O₂ molecules and solid Br₂.", "The relaxed crystal is itself among the listed phases, one from Alexandria.", "No moments survive from a start with parallel spins.", "The band gap is indirect, from a point near k = (0.78, 0, 0.2) to Γ. The least direct gap lies at a point near k = (0.09, 0, −0.09). Here k is in the reciprocal axes of the conventional cell."]}, "run_times": {"relaxation_and_ground_state": ["The learned potential PET-MAD, first guess at the structure, which DFT may not use (7 atoms): 11 s on 4 vCPUs (Intel Xeon).", "r²SCAN single point, 3 runs (7 atoms): from 11 s (60 k-points, spin-polarised) to 16 s (240 k-points) on 4 vCPUs (Intel Xeon), summing to 38 s.", "r²SCAN relaxation (7 atoms, 60 k-points, 5 steps): 14 s on 4 vCPUs (Intel Xeon).", "r²SCAN single point with band energies, 3 runs (7 atoms, 60 k-points): from 9 s (bands at 16 k-points) to 32 s (bands at 107 k-points) on 4 vCPUs (Intel Xeon), summing to 64 s.", "r²SCAN+SOC single point with band energies (7 atoms, 45 k-points, bands at 14 k-points): 22 s on 4 vCPUs (Intel Xeon).", "Together these used 9.9 vCPU-minutes."]}}